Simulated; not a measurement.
{"material": "LiYGa4", "space_group": "P-6m2 (187)", "method": "Plane-wave PAW DFT in our DFT code, on a perfect, fully ordered crystal, which may really be disordered, or stable only at another pressure or temperature. The main method, r²SCAN, relaxed it at 0 K within its space group, and searched its primitive cell for a lower electronic or magnetic state. Its Fermi surface is in r²SCAN, PBEsol, LAK (the meta-GGA of Lebeda, Aschebrock and Kümmel), HSE06 and r²SCAN with spin–orbit coupling, all from that structure and any moments, with no further search. Spin–orbit coupling is left out unless it's named. The interpolated bands were cut into sheets at a row of energies, for a thermal mean at 295 K, and Chambers's formula was summed over the electrons' semiclassical orbits on them, without magnetic breakdown. Except in any section on phonons, the scattering isn't calculated. Every state is assumed to have either the same mean free path λ or the same relaxation time, whose size then cancels from the weak-field Hall coefficient.", "definitions": "The Hall tensor R is that of E = (R B) × J, and is negative for electrons. Its mean is a third of its trace. The Hall density is 1/|eR|, from that mean, and counts the carriers only for a single round pocket. ρλ is the resistivity times an equal path, and its mean is that of the mean conductivity. The Hall mobility is the size of the mean R over the mean resistivity, so in an anisotropic metal it mixes directions. It's left out where the anisotropy is extreme, or puts it above the mobility for every choice of axes. The ballistic conductance is per area of the named plane. x lies along a, y in the plane of a and b, and z at right angles to both.", "tests": "Our tests, as shares of a Hall tensor's largest component (or of 0.5e-10 m³/C, if that is more), for assumed scattering: in the main method, finer meshes and sheets moved about 4,000 metals' tensors at 0 K by a median 0.3%, about one in 100 by over 10%, and the worst by 56%. Our own sum over the triangles stands in for the orbits where the usual sheets failed, where ρλ differs over tenfold between directions, or where the tensors at 0 and 295 K lie very far apart. In PBEsol, VASP with BoltzTraP2 repeated 131 cells of up to 8 atoms within a median 2.5% for equal paths and 5% for equal times, though a tenth were over about 20% off, and the worst 73%. The finer settings moved the mean transverse magnetoresistance at 100 T nm by a median 0.3% of itself and up to 20%, where it's over 0.001%. HSE06's k-mesh is twice as coarse as the others', and neither it nor the phonons' meshes were tested.", "lab_check": "Our Hall coefficients missed their lab check, which was fixed beforehand for equal paths. In 15 nonmagnetic compounds at room temperature, two of them silicides and none an aluminide, the main method's differed from the measured ones by a median 59%, with one sign wrong, and 5 of 14 elements' signs were wrong too. For equal times the compounds' differed by 57%, with no sign wrong. With the phonons' own scattering they differed by 39%, with no sign wrong, in the 14 that gave a value. Most of the measurements are of films or were read off figures, and three doubtful ones were left out. Other studies of three of our worst misses, which we looked for only afterwards, differ from those used by up to tenfold and lie nearer to ours, so these figures may overstate our errors up to twofold.", "doubts": ["Some of these results are doubtful; see the notes after them."], "with_the_phonons'_scattering": "Its phonons weren't calculated, so its stability is unchecked too.", "Hall_coefficient_at_295_K_for_assumed_scattering_1e-10_m3_C": {"r²SCAN": {"equal_mean_free_paths": {"field along a": -42.7, "field along c": 8.42, "mean": -25.7}, "equal_relaxation_times": {"field along a": 0.8, "field along c": 86.4, "mean": 29.3}}, "PBEsol": {"equal_mean_free_paths": {"field along a": -27.9, "field along c": 6.36, "mean": -16.5}, "equal_relaxation_times": {"field along a": -8.8, "field along c": 45.9, "mean": 9.43}}, "LAK": {"equal_mean_free_paths": {"field along a": -47.8, "field along c": 11.4, "mean": -28.1}, "equal_relaxation_times": {"field along a": 14.9, "field along c": 105.0, "mean": 45.0}}, "HSE06": {"equal_mean_free_paths": {"field along a": -44.3, "field along c": 7.91, "mean": -26.9}, "equal_relaxation_times": {"field along a": 9.5, "field along c": 81.1, "mean": 33.4}}, "r²SCAN with spin–orbit coupling": {"equal_mean_free_paths": {"field along a": -43.3, "field along c": 8.43, "mean": -26.1}, "equal_relaxation_times": {"field along a": -2.42, "field along c": 83.7, "mean": 26.3}}}, "its_mean_for_equal_paths": {"sign": "All 5 methods with a value have it negative, though they share that assumption.", "range_across_methods_1e-10_m3_C": 11.6, "as_percent_of_their_mean_size": 47.0, "equal_times_give_the_opposite_sign_in": ["r²SCAN", "PBEsol", "LAK", "HSE06", "r²SCAN with spin–orbit coupling"]}, "by_band_in_r²SCAN_for_equal_paths": {"about": "The bands near the Fermi level, upwards in energy, but for those with next to no part. Two that a screw axis sticks together on a face of the zone count as one.", "bands": [{"percent_of_the_conductivity": 4.9, "part_of_the_mean_Hall_coefficient_1e-10_m3_C": 9.09}, {"percent_of_the_conductivity": 16.1, "part_of_the_mean_Hall_coefficient_1e-10_m3_C": 16.5}, {"percent_of_the_conductivity": 21.8, "part_of_the_mean_Hall_coefficient_1e-10_m3_C": 19.4}, {"percent_of_the_conductivity": 57.1, "part_of_the_mean_Hall_coefficient_1e-10_m3_C": -70.6}]}, "magnetoresistance": {"about": "The rise of the resistivity in a field, in % and to no finer than 0.001, for equal paths. It depends only on the field times the path. A mean is over fields and currents along x, y and z. These values have no lab check.", "transverse_mean": {"r²SCAN": {"100 T nm": 2.6, "1000 T nm": 150.0}, "PBEsol": {"100 T nm": 2.5, "1000 T nm": 120.0}, "LAK": {"100 T nm": 2.7, "1000 T nm": 160.0}, "HSE06": {"100 T nm": 2.6, "1000 T nm": 150.0}, "r²SCAN with spin–orbit coupling": {"100 T nm": 2.6, "1000 T nm": 150.0}}, "longitudinal_mean": {"r²SCAN": {"100 T nm": 0.27, "1000 T nm": 5.6}, "PBEsol": {"100 T nm": 0.33, "1000 T nm": 6.1}, "LAK": {"100 T nm": 0.27, "1000 T nm": 5.6}, "HSE06": {"100 T nm": 0.26, "1000 T nm": 5.5}, "r²SCAN with spin–orbit coupling": {"100 T nm": 0.27, "1000 T nm": 5.6}}, "in_r²SCAN_at_100_T_nm": {"field along x": {"current along x": 0.35, "current along y": 2.0, "current along z": 2.8}, "field along y": {"current along x": 2.0, "current along y": 0.37, "current along z": 2.8}, "field along z": {"current along x": 3.1, "current along y": 3.1, "current along z": 0.091}}}, "Fermi_surface": {"r²SCAN": {"rho_lambda_1e-16_ohm_m2": {"along a": 86.4, "along c": 113.0, "mean": 93.7}, "mean_speed_1e5_m_s": 6.17, "ballistic_conductance_1e15_S_m2": {"(0001)": 0.0696, "(10-10)": 0.0826, "(11-20)": 0.0831, "(10-11)": 0.0819}}, "PBEsol": {"rho_lambda_1e-16_ohm_m2": {"along a": 62.7, "along c": 95.8, "mean": 70.9}, "mean_speed_1e5_m_s": 6.33, "ballistic_conductance_1e15_S_m2": {"(0001)": 0.0863, "(10-10)": 0.112, "(11-20)": 0.113, "(10-11)": 0.109}}, "LAK": {"rho_lambda_1e-16_ohm_m2": {"along a": 91.3, "along c": 126.0, "mean": 101.0}, "mean_speed_1e5_m_s": 6.23, "ballistic_conductance_1e15_S_m2": {"(0001)": 0.0637, "(10-10)": 0.0778, "(11-20)": 0.0784, "(10-11)": 0.0766}}, "HSE06": {"rho_lambda_1e-16_ohm_m2": {"along a": 84.7, "along c": 123.0, "mean": 94.5}, "mean_speed_1e5_m_s": 6.72, "ballistic_conductance_1e15_S_m2": {"(0001)": 0.0662, "(10-10)": 0.0834, "(11-20)": 0.0841, "(10-11)": 0.0818}}, "r²SCAN with spin–orbit coupling": {"rho_lambda_1e-16_ohm_m2": {"along a": 86.7, "along c": 113.0, "mean": 94.1}, "mean_speed_1e5_m_s": 6.11, "ballistic_conductance_1e15_S_m2": {"(0001)": 0.0695, "(10-10)": 0.0823, "(11-20)": 0.0827, "(10-11)": 0.0816}}}, "at_0_K": {"Hall_coefficient_1e-10_m3_C": {"r²SCAN": {"equal_mean_free_paths": {"field along a": -43.9, "field along c": 7.45, "mean": -26.8}, "equal_relaxation_times": {"field along a": -0.092, "field along c": 87.6, "mean": 29.1}}, "PBEsol": {"equal_mean_free_paths": {"field along a": -27.0, "field along c": 5.35, "mean": -16.2}, "equal_relaxation_times": {"field along a": -8.73, "field along c": 45.6, "mean": 9.38}}, "LAK": {"equal_mean_free_paths": {"field along a": -49.5, "field along c": 10.2, "mean": -29.6}, "equal_relaxation_times": {"field along a": 14.2, "field along c": 107.0, "mean": 45.0}}, "HSE06": {"equal_mean_free_paths": {"field along a": -45.5, "field along c": 7.07, "mean": -28.0}, "equal_relaxation_times": {"field along a": 9.02, "field along c": 81.9, "mean": 33.3}}, "r²SCAN with spin–orbit coupling": {"equal_mean_free_paths": {"field along a": -44.5, "field along c": 7.45, "mean": -27.2}, "equal_relaxation_times": {"field along a": -3.2, "field along c": 84.9, "mean": 26.2}}}, "largest_change_of_a_component_with_finer_meshes_and_sheets_in_r²SCAN": {"equal_mean_free_paths": {"1e-10_m3_C": 0.077, "percent_of_the_largest_component": 0.2}, "equal_relaxation_times": {"1e-10_m3_C": 0.048, "percent_of_the_largest_component": 0.1}}}, "copper_calculated_likewise": {"Hall_coefficient_at_295_K_1e-10_m3_C": {"with_the_phonons'_scattering": {"r²SCAN": -0.399, "PBEsol": -0.389, "RPBE": -0.477}, "equal_mean_free_paths": {"r²SCAN": -0.357, "PBEsol": -0.358, "LAK": -0.35, "HSE06": -0.375}, "equal_relaxation_times": {"r²SCAN": -0.452, "PBEsol": -0.453, "LAK": -0.444, "HSE06": -0.472}}, "transverse_magnetoresistance_at_100_T_nm_percent": {"r²SCAN": 0.027, "PBEsol": 0.027, "LAK": 0.027, "HSE06": 0.028}}, "structure_in_r²SCAN": {"conventional_cell": {"lengths_A": [4.297, 4.297, 6.9102], "angles_deg": [90.0, 90.0, 120.0]}, "primitive_vectors_A": [[4.297, 0.0, 0.0], [-2.1485, 3.7213, 0.0], [0.0, 0.0, 6.9102]], "fractional_sites": [["Li", 0.0, 0.0, 0.0], ["Y", 0.0, 0.0, 0.5], ["Ga", 0.3333, 0.6667, 0.1892], ["Ga", 0.3333, 0.6667, 0.8108], ["Ga", 0.6667, 0.3333, 0.2768], ["Ga", 0.6667, 0.3333, 0.7232]]}, "notes_on_the_results": {"doubts": ["The mean Hall coefficient's sign depends on the scattering: r²SCAN's for equal paths is the opposite of that for equal times, and so may be wrong.", "In r²SCAN its bands' parts of the mean Hall coefficient for equal paths nearly cancel, so unequal scattering could change even its sign."]}, "run_times": ["r²SCAN relaxation of the crystal, with a search for lower electronic states, in our DFT code (6 atoms): 64 s on 32 vCPUs (Intel Xeon).", "r²SCAN Fermi sheets at 295 K, with their orbits in a magnetic field, in our DFT code (6 atoms): 45 s on 16 vCPUs (AMD EPYC).", "r²SCAN Fermi sheets at 0 K, with their orbits in a magnetic field, in our DFT code, 2 runs (6 atoms): 8 to 16 s each on 16 vCPUs (AMD EPYC).", "PBEsol Fermi sheets at 295 K, with their orbits in a magnetic field, in our DFT code (6 atoms): 52 s on 16 vCPUs (AMD EPYC).", "PBEsol Fermi sheets at 0 K, with their orbits in a magnetic field, in our DFT code (6 atoms): 7 s on 16 vCPUs (AMD EPYC).", "LAK Fermi sheets at 295 K, with their orbits in a magnetic field, in our DFT code (6 atoms): 50 s on 16 vCPUs (Intel Xeon).", "LAK Fermi sheets at 0 K, with their orbits in a magnetic field, in our DFT code (6 atoms): 26 s on 16 vCPUs (Intel Xeon).", "HSE06 Fermi sheets at 295 K, with their orbits in a magnetic field, in our DFT code (6 atoms): 62 s on 16 vCPUs (AMD EPYC 9755).", "HSE06 Fermi sheets at 0 K, with their orbits in a magnetic field, in our DFT code (6 atoms): 23 s on 16 vCPUs (AMD EPYC).", "r²SCAN with spin–orbit coupling Fermi sheets at 295 K, with their orbits in a magnetic field, in our DFT code (6 atoms): 112 s on 16 vCPUs (Intel Xeon).", "r²SCAN with spin–orbit coupling Fermi sheets at 0 K, with their orbits in a magnetic field, in our DFT code (6 atoms): 28 s on 16 vCPUs (AMD EPYC)."]}